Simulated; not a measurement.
{"material": "amorphous Si₉₁Ca₉ oxynitride with 52% N", "family": "silicate glasses and oxynitrides", "design": {"base": "Si", "second": "Ca", "second_percent": 9, "third": null, "third_percent": 0, "fourth": null, "fourth_percent": 0, "nitrogen": 52}, "nominal_atomic_percent": {"Ca": 3.58, "N": 31.33, "O": 28.92, "Si": 36.17}, "method": "One cell of this glass, which learned potentials quenched from the melt and DFT then relaxed. One cell's values scatter about the glass's. Springs kept the hot anions from pairing. So fast a quench leaves more disorder than a real glass has, and the composition may really crystallise or unmix. VASP then calculated the cells in r²SCAN+rVV10 at one k-point, without spin. A cell counts as relaxed if no force is over 0.15 eV/Å. A learned potential proposes how the ions follow a strain or a field, and directions in which it slides are pinned. That can leave one cell's modulus a fifth too high. The moduli are Voigt's averages, an upper bound. Neighbours are counted within 1.32 times the cation's usual distance to its three nearest anions, and their means are over the cations. The mean bond length averages each kind of bond's median. The formation energy is from the elements' crystals and molecules, whose runs had their own cutoff and k-meshes, with no correction. The electrons' responses are plain r²SCAN's. The spectrum is of independent electrons on a finer mesh, with the empty bands raised by HSE06's shift. Tauc's line is fitted where α is 30,000 to 200,000 per cm, and no gap is given where it ends well below the cells' lowest transitions. The index is at 633 nm, from ε∞ in a finite field, with that spectrum's dispersion.", "check_against_measurements": {"summary": "Against measurements on dense films and bulk glasses of oxides and oxynitrides, this method's mean error, and its root-mean-square error in a change, were: density 1% low and 5% (45 cases); Young's modulus 18% low and 21% (29 cases); index 1% high and 3% (34 cases); dielectric constant κ 3% low and 37% (76 cases); Tauc gap 13% low and 23% (31 cases, and 1 with no value). Over amorphous materials of all sorts, they were 1% high and 2% for 50 bond lengths, and 1% high and 13% for 53 coordination numbers. No formation energy or thermal conductivity was compared.", "properties": {"density": {"bar": "met", "least_change_taken_as_resolved": "12%"}, "Young's modulus": {"bar": "missed, with an error in a change of 21% (23% among films), against a bar of 11% and 64% for predicting no change", "least_change_taken_as_resolved": "26%"}, "refractive index": {"bar": "missed, with an error in a change of 4.1% among films, against a bar of 3.5% and 19% for predicting no change", "least_change_taken_as_resolved": "7%"}, "dielectric constant κ": {"bar": "missed, with an error in a change of 37% (45% among films), against a bar of 15% and 90% for predicting no change", "least_change_taken_as_resolved": "57%"}, "Tauc gap": {"bar": "missed, with an error in a change of 23%, against a bar of 9% and 39% for predicting no change", "least_change_taken_as_resolved": "26%"}, "mean bond length": {"bar": "missed, with an error in a change of 2.7% among films, against a bar of 2% and 22% for predicting no change", "least_change_taken_as_resolved": "4%"}, "mean coordination number": {"bar": "missed, with an error in a change of 13% (15% among films), against a bar of 10% and 69% for predicting no change", "least_change_taken_as_resolved": "17%"}}}, "atoms_in_the_cell": {"Ca": 3, "N": 32, "O": 29, "Si": 37}, "density_g_per_cm3": 2.826, "youngs_modulus_gpa": 158.574, "mean_coordination": 4.15, "mean_bond_length_angstrom": 1.789, "formation_energy_ev_per_atom": -1.9, "static_dielectric_constant": 7.182, "refractive_index": 1.81, "tauc_gap_ev": 4.453, "bulk_modulus_gpa": 109.168, "shear_modulus_gpa": 63.031, "electronic_dielectric_constant": 3.2, "hse06_gap_between_levels_at_gamma_ev": 4.102, "failures": [], "structure_from_the_learned_potential": {"cubic_cell_side_angstrom": 10.682, "positions_angstrom": {"Ca": [[5.804, 9.825, 3.69], [7.896, 2.536, 2.337], [10.233, 9.472, 9.388]], "N": [[3.787, 3.342, 4.873], [3.72, 8.624, 4.058], [9.946, 0.787, 6.203], [0.522, 8.102, 7.988], [0.3, 7.516, 10.647], [0.299, 2.864, 4.831], [5.116, 3.687, 2.487], [6.932, 0.05, 6.256], [8.671, 6.791, 4.311], [5.663, 8.19, 5.819], [1.136, 2.23, 0.334], [4.702, 1.683, 6.915], [8.315, 8.322, 2.038], [1.817, 3.635, 8.92], [0.415, 0.388, 3.589], [10.393, 5.566, 8.806], [3.421, 6.117, 5.169], [8.948, 2.113, 0.113], [6.065, 5.18, 4.659], [1.588, 4.979, 0.863], [6.46, 3.069, 0.353], [10.127, 10.515, 1.033], [2.237, 10.377, 1.573], [10.451, 3.241, 2.451], [3.056, 8.146, 6.922], [2.51, 7.639, 1.563], [3.078, 9.094, 9.757], [7.622, 2.361, 6.76], [6.932, 9.034, 8.4], [2.159, 2.451, 2.631], [8.08, 4.105, 8.921], [10.154, 3.244, 7.386]], "O": [[3.996, 4.268, 10.542], [0.124, 8.532, 2.826], [0.787, 5.29, 4.01], [6.602, 7.474, 0.11], [4.991, 7.335, 8.7], [1.091, 9.755, 5.843], [4.59, 6.375, 2.54], [4.23, 1.046, 3.194], [6.094, 2.024, 4.504], [0.447, 0.928, 9.22], [4.014, 1.83, 0.805], [7.666, 0.265, 2.496], [3.163, 1.244, 9.051], [2.288, 6.191, 9.285], [1.014, 7.321, 5.409], [4.15, 4.27, 7.037], [8.153, 5.047, 6.438], [8.501, 0.407, 8.474], [4.646, 9.893, 7.757], [1.951, 2.123, 6.714], [7.017, 5.757, 2.158], [1.356, 4.999, 6.62], [9.26, 9.366, 4.628], [5.919, 0.801, 9.24], [7.752, 10.011, 10.672], [7.784, 6.66, 8.655], [4.537, 8.956, 1.588], [8.685, 5.924, 0.308], [8.673, 4.207, 4.096]], "Si": [[0.746, 6.93, 9.124], [4.895, 3.235, 0.793], [4.706, 2.549, 3.721], [1.396, 8.353, 6.613], [6.533, 7.552, 9.17], [3.786, 8.454, 8.434], [7.189, 10.454, 9.256], [7.78, 3.016, 10.141], [3.473, 2.828, 6.478], [10.501, 10.323, 5.039], [1.192, 3.445, 1.515], [0.721, 2.032, 3.443], [7.683, 6.909, 1.194], [10.38, 1.326, 0.086], [4.53, 0.758, 8.35], [1.693, 5.884, 5.284], [5.677, 5.284, 2.954], [7.856, 5.501, 4.884], [4.027, 7.812, 5.489], [3.081, 1.16, 1.971], [0.639, 9.996, 2.23], [8.393, 0.821, 6.884], [3.834, 7.808, 2.644], [6.143, 9.311, 6.884], [1.31, 6.703, 0.965], [4.492, 4.853, 5.486], [2.533, 4.758, 10.034], [8.782, 5.609, 9.385], [8.469, 3.721, 7.298], [0.295, 2.191, 6.346], [6.218, 1.64, 6.092], [9.271, 8.092, 3.546], [10.303, 4.145, 3.924], [0.591, 4.405, 7.938], [8.432, 9.991, 1.469], [3.096, 9.077, 0.7], [1.751, 1.979, 9.436]]}}, "structure_relaxed_by_dft": {"cubic_cell_side_angstrom": 10.678, "positions_angstrom": {"Ca": [[5.795, 9.834, 3.659], [7.878, 2.532, 2.356], [10.184, 9.465, 9.388]], "N": [[3.78, 3.331, 4.876], [3.737, 8.615, 4.053], [9.939, 0.785, 6.197], [0.526, 8.13, 7.992], [0.31, 7.53, 10.647], [0.288, 2.864, 4.831], [5.113, 3.685, 2.487], [6.928, 0.046, 6.253], [8.704, 6.763, 4.306], [5.666, 8.171, 5.817], [1.121, 2.244, 0.315], [4.697, 1.664, 6.916], [8.306, 8.319, 2.052], [1.82, 3.639, 8.908], [0.415, 0.393, 3.582], [10.392, 5.578, 8.8], [3.413, 6.109, 5.169], [8.934, 2.1, 0.142], [6.061, 5.176, 4.662], [1.598, 4.983, 0.855], [6.454, 3.066, 0.349], [10.122, 10.498, 1.033], [2.237, 10.378, 1.566], [10.446, 3.255, 2.447], [3.053, 8.137, 6.919], [2.524, 7.644, 1.553], [3.112, 9.114, 9.75], [7.618, 2.36, 6.758], [6.939, 9.027, 8.4], [2.158, 2.45, 2.619], [8.089, 4.103, 8.929], [10.146, 3.243, 7.388]], "O": [[3.997, 4.277, 10.533], [0.127, 8.531, 2.834], [0.782, 5.294, 4.006], [6.595, 7.469, 0.115], [4.995, 7.322, 8.688], [1.107, 9.764, 5.83], [4.59, 6.367, 2.538], [4.236, 1.042, 3.175], [6.085, 2.021, 4.503], [0.435, 0.911, 9.212], [4.008, 1.836, 0.788], [7.665, 0.268, 2.503], [3.145, 1.236, 9.037], [2.289, 6.203, 9.279], [1.009, 7.329, 5.413], [4.165, 4.259, 7.041], [8.144, 5.047, 6.446], [8.483, 0.42, 8.479], [4.65, 9.873, 7.737], [1.948, 2.124, 6.72], [7.017, 5.749, 2.156], [1.342, 5.005, 6.611], [9.263, 9.356, 4.636], [5.891, 0.781, 9.257], [7.743, 10.001, 10.677], [7.779, 6.656, 8.655], [4.55, 8.965, 1.59], [8.691, 5.932, 0.313], [8.656, 4.192, 4.105]], "Si": [[0.742, 6.943, 9.117], [4.893, 3.238, 0.788], [4.697, 2.547, 3.716], [1.397, 8.365, 6.613], [6.532, 7.55, 9.168], [3.789, 8.442, 8.423], [7.177, 10.447, 9.264], [7.785, 3.017, 10.151], [3.475, 2.814, 6.481], [10.502, 10.324, 5.034], [1.19, 3.449, 1.507], [0.722, 2.041, 3.442], [7.682, 6.909, 1.202], [10.373, 1.322, 0.089], [4.514, 0.739, 8.35], [1.686, 5.889, 5.279], [5.68, 5.277, 2.957], [7.851, 5.495, 4.891], [4.03, 7.802, 5.486], [3.08, 1.162, 1.958], [0.644, 9.992, 2.225], [8.389, 0.819, 6.882], [3.841, 7.801, 2.636], [6.15, 9.295, 6.88], [1.322, 6.706, 0.959], [4.487, 4.847, 5.486], [2.534, 4.761, 10.019], [8.786, 5.612, 9.384], [8.464, 3.72, 7.304], [0.291, 2.193, 6.346], [6.215, 1.637, 6.095], [9.276, 8.083, 3.55], [10.29, 4.146, 3.922], [0.588, 4.41, 7.933], [8.431, 9.986, 1.474], [3.111, 9.088, 0.698], [1.735, 1.979, 9.418]]}}, "run_times": ["melt and quench on the learned potential PET-MAD-S 1.6 (with VASP's single points, to correct its pressure), 6 runs (101 to 103 atoms): 6,898 to 9,843 s each on 4 vCPUs (AMD EPYC).", "r²SCAN+rVV10 relaxation in VASP, 6 runs (101 to 103 atoms): 252 to 357 s each on 16 vCPUs (AMD EPYC, Intel Xeon).", "r²SCAN response to a field in VASP, 4 runs (101 to 103 atoms): 650 to 1,799 s each on 16 vCPUs (AMD EPYC, Intel Xeon).", "r²SCAN+rVV10 force constants in VASP, 4 runs (101 to 103 atoms): 482 to 606 s each on 16 vCPUs (AMD EPYC, Intel Xeon).", "r²SCAN+rVV10 elastic constants in VASP, 6 runs (101 to 103 atoms): 549 to 1,010 s each on 16 vCPUs (AMD EPYC, Intel Xeon).", "HSE06 levels in VASP, 4 runs (101 to 103 atoms): 96 to 153 s each on 16 vCPUs (AMD EPYC, Intel Xeon).", "r²SCAN optical spectrum in VASP, 4 runs (101 to 103 atoms): 388 to 566 s each on 16 vCPUs (AMD EPYC, Intel Xeon)."]}